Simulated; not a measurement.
{"formula": "YAl3(BO3)4", "space_group": "R32", "property": "the elastic constants, and the bulk, shear and Young's moduli", "method": {"name": "small strains, starting from the crystal as relaxed in MS2", "program": "VASP 6.6.1", "run_in": "MS2", "as_run": ["VASP strained the relaxed crystal, in MS2."], "by_quantity": ["bulk modulus: MS2, Hill's mean"], "in_general": "The cell is strained slightly along each independent direction, its atoms are relaxed, and the elastic constants are read from the stresses, in the ground state's own method and magnetic order. The moduli are Hill's means for a dense polycrystal at 0 K. They say how a perfect crystal gives at first, and nothing of when it yields or breaks. Our DFT code, VASP or ABINIT gives the forces and stresses, and our own scripts fit the constants to them. Outside our DFT code they also relax the atoms, and they correct VASP's stress for its cutoff."}, "notes": ["VASP strained the relaxed crystal, in MS2."], "values": {"bulk_modulus_in_GPa": 203, "shear_modulus_in_GPa": 89, "Young's_modulus_in_GPa": 233}, "structure": {"cell": {"a": 9.276, "c": 7.216}, "sites": [["Y", "3a", 0, 0, 0], ["Al", "9d", 0.4448, 0, 0], ["B", "3b", 0, 0, 0.5], ["B", "9e", 0.5565, 0, 0.5], ["O", "9e", 0.1489, 0, 0.5], ["O", "9e", 0.4081, 0, 0.5], ["O", "18f", 0.0326, 0.8161, 0.1882]], "relaxed_in": "MS2", "starting_structure": "a calculated one from the Materials Project"}, "notes_on_the_results": {"notes": ["Elastic constants in GPa (atoms relaxed under strains of about 1%, x along a and y in the plane of a and b): C₁₁ = 413, C₁₂ = 210, C₁₃ = 98.2, C₃₃ = 269, C₄₄ = 73.5, C₁₄ = 26.2.", "A polycrystal, by Hill's mean: bulk modulus 203 GPa, shear modulus 89.2 GPa, Young's modulus 233 GPa, Poisson's ratio 0.31."]}, "run_times": {"this_calculation": ["The learned potential PET-OMat, finite-difference Hessian to precondition DFT's relaxation, 5 runs (20 atoms): 15 to 18 s each on 4 vCPUs (AMD EPYC), summing to 84 s.", "VASP, MS2 relaxation in a fixed cell for the elastic constants, 5 runs (20 atoms, 100 k-points): from 2.4 min (2 steps) to 5.6 min (3 steps) on 16 vCPUs (AMD EPYC), summing to 23 min.", "Together these used 6.2 vCPU-hours."]}}